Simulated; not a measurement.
{"conductor": "Rh (fcc)", "boundary": "Σ13 (510)[001] symmetric tilt boundary", "disorientation_deg": 22.6, "series": ["The resistance of grain boundaries in Rh (fcc): symmetric tilt about [001]", "The resistance of the Σ13 (510)[001] symmetric tilt boundary in cubic conductors"], "method": "Landauer transmission at zero bias between two semi-infinite perfect crystals, from plane-wave PAW DFT in our DFT code, in r²SCAN, PBEsol and LAK (the meta-GGA of Lebeda, Aschebrock and Kümmel), all on one structure. The junction's potential comes from a slab of 129 atoms, with about 15 Å or more of each crystal, k-points that span 38 Å or more, a Gaussian smearing of 0.1 eV and no search for lower electronic states. The program then solved that slab again with Fermi–Dirac occupations at 300 K, on k-points that it chose for an error of 1% in the resistance (98 inequivalent ones in r²SCAN, where the table of runs counts the first run's). Each crystal's potential comes from a bulk run of its own. The plane waves fade out smoothly around 450 eV in r²SCAN, 360 eV in PBEsol and 570 eV in LAK. The conductance per area, G, is averaged over the electrons' energies at 300 K, with the atoms at rest, and is summed over 233 inequivalent k-points in r²SCAN, which the program refined. With G₁ and G₂ the perfect crystals' ballistic conductances, the specific resistance is 1/G − (1/G₁ + 1/G₂)/2, a formula that takes the arriving electrons' directions to be randomised. 1 fΩ m² is 10⁻¹⁵ Ω m².", "structure_found_by": "The clean boundary is flat, ordered and at 0 K. 721 trials on interatomic potentials, ranked by the learned potential PET-MAD, proposed its forms. r²SCAN relaxed the best in a periodic bicrystal, whose boundaries are about 12 Å apart, and this is the lowest that ended soundly, or the simplest that ties with it. It was then set between two perfect crystals at r²SCAN's lattice, which were held at the offset of that bicrystal's grains, and r²SCAN relaxed the 19 Å between them again, in a slab with about 7 Å or more of each.", "tests": "On 15 ordered grain boundaries in 11 conductors, 25 Å of each crystal in the slab changed the resistance by at most 0.5%. Relaxing a region about 10 Å thicker around each of those boundaries changed its resistance by at most 2%. As a second code, SIESTA with TBtrans repeated 200 of our smaller ordered boundaries in PBEsol, on the same structures and by the same formula. Of those, 95 had a guest, and 183 were drawn at random. It gave no result on 2 more. Our DFT code's whole resistance differed from SIESTA's by a median 1.3%, and by at most 20%.", "lab_check": "This method missed its lab check. As a share of what measured polycrystals show for each boundary crossed, which is itself uncertain by up to twofold, the median resistance of clean coincidence boundaries was about 90% in Al, 20% in Cu and 20% in Ni. Against less certain measurements it was about 50% in Au and 80% in Mo. Aluminium's coherent twin resisted 9 times as much as in its one measurement, in each of two programs. Earlier studies by this method missed too, as real boundaries in bulk metals resisted more than the calculated ones.", "results": {"r²SCAN": {"specific_resistance_fOhm_m2": 0.334, "conductance_per_fOhm_m2": 1.326, "perfect_crystal's_ballistic_conductance_per_fOhm_m2": 2.38, "percent_of_channels_reflected": 44.3, "program's_estimate_of_the_k_sum's_error_in_the_conductance_percent": 0.8}, "PBEsol": {"specific_resistance_fOhm_m2": 0.344, "conductance_per_fOhm_m2": 1.302, "perfect_crystal's_ballistic_conductance_per_fOhm_m2": 2.36, "percent_of_channels_reflected": 44.8, "program's_estimate_of_the_k_sum's_error_in_the_conductance_percent": 0.8}, "LAK": {"specific_resistance_fOhm_m2": 0.324, "conductance_per_fOhm_m2": 1.347, "perfect_crystal's_ballistic_conductance_per_fOhm_m2": 2.39, "percent_of_channels_reflected": 43.6, "program's_estimate_of_the_k_sum's_error_in_the_conductance_percent": 0.8}}, "range_across_methods_as_percent_of_their_mean": 6.1, "resistivity_that_one_such_boundary_across_a_line_every_10_nm_would_add_uOhm_cm": {"r²SCAN": 3.34, "PBEsol": 3.44, "LAK": 3.24}, "copper_calculated_likewise": {"boundary": "Σ13 (510)[001] symmetric tilt boundary", "specific_resistance_fOhm_m2": {"r²SCAN": 0.111, "PBEsol": 0.111, "LAK": 0.115}, "this_boundary's_over_that": {"r²SCAN": 3.0, "PBEsol": 3.1, "LAK": 2.8}}, "the_boundary": {"about": "In r²SCAN, for the clean boundary in the periodic bicrystal. A bond joins atoms within 3.24 Å. An atom is disturbed if its neighbours lie, as a root mean square, over a tenth of the shortest bond from their places in either grain.", "lattice_constants_A": [3.801, 3.801, 3.801], "energy_J_m2": 1.587, "excess_volume_A3_per_A2": 0.33, "repeat's_area_A2": 36.8, "the_boundary's_plane_is": "a mirror", "disturbed_atoms_per_nm2": 24.4, "net_bonds_missing_per_nm2": 16.3, "shortest_distances_A": {"bicrystal": {"Rh–Rh": 2.28}, "bulk": {"Rh–Rh": 2.69}}}, "its_electrons": {"method": "r²SCAN", "percent_reflected_at_0.15_eV_below_the_Fermi_level_at_it_and_0.15_eV_above": [44, 44, 45], "least_and_most_Bader_charge_e": {"between_the_crystals": {"Rh": [-0.03, 0.01]}, "in_the_lower_crystal": {"Rh": 0.0}}}, "structure": {"repeat_in_the_plane_A": [[3.8006, 0.0, 0.0], [0.0, 9.6897, 0.0]], "lower_crystal": {"fills_the_heights_below_A": 2.962, "vectors_A": [[-3.8006, 0.0, 0.0], [0.0, -9.6897, 0.0], [1.9003, -1.8634, 0.3727]], "atoms_A": [["Rh", 1.9, 4.845, 6.13]]}, "atoms_between_A": [["Rh", 1.9, 0.374, 3.153], ["Rh", 0.0, 8.195, 3.517], ["Rh", 1.9, 6.328, 3.896], ["Rh", 0.0, 4.468, 4.27], ["Rh", 1.9, 2.614, 4.633], ["Rh", 0.0, 0.739, 5.012], ["Rh", 1.9, 8.56, 5.38], ["Rh", 0.0, 6.704, 5.747], ["Rh", 1.9, 4.836, 6.153], ["Rh", 0.0, 2.976, 6.507], ["Rh", 1.9, 1.123, 6.846], ["Rh", 0.0, 8.945, 7.241], ["Rh", 1.9, 7.07, 7.619], ["Rh", 0.0, 5.215, 8.007], ["Rh", 1.9, 3.362, 8.383], ["Rh", 0.0, 1.508, 8.727], ["Rh", 1.9, 9.35, 9.074], ["Rh", 0.0, 7.426, 9.455], ["Rh", 1.9, 5.555, 9.923], ["Rh", 0.0, 3.797, 10.279], ["Rh", 1.9, 1.844, 10.562], ["Rh", 0.0, 9.621, 10.947], ["Rh", 1.9, 7.792, 11.117], ["Rh", 0.0, 2.179, 12.259], ["Rh", 1.9, 4.027, 12.259], ["Rh", 0.0, 5.965, 12.259], ["Rh", 1.9, 7.792, 13.401], ["Rh", 0.0, 9.621, 13.571], ["Rh", 1.9, 1.844, 13.956], ["Rh", 0.0, 3.797, 14.239], ["Rh", 1.9, 5.555, 14.595], ["Rh", 0.0, 7.426, 15.063], ["Rh", 1.9, 9.35, 15.444], ["Rh", 0.0, 1.508, 15.791], ["Rh", 1.9, 3.362, 16.135], ["Rh", 0.0, 5.215, 16.511], ["Rh", 1.9, 7.07, 16.899], ["Rh", 0.0, 8.945, 17.277], ["Rh", 1.9, 1.123, 17.672], ["Rh", 0.0, 2.976, 18.011], ["Rh", 1.9, 4.836, 18.365], ["Rh", 0.0, 6.704, 18.771], ["Rh", 1.9, 8.56, 19.138], ["Rh", 0.0, 0.739, 19.506], ["Rh", 1.9, 2.614, 19.886], ["Rh", 0.0, 4.468, 20.248], ["Rh", 1.9, 6.328, 20.622], ["Rh", 0.0, 8.195, 21.001], ["Rh", 1.9, 0.374, 21.365]], "upper_crystal": {"fills_the_heights_above_A": 21.556, "vectors_A": [[3.8006, 0.0, 0.0], [0.0, 9.6897, 0.0], [-1.9003, 1.8634, 0.3727]], "atoms_A": [["Rh", 1.9, 4.845, 18.389]]}}, "run_times": ["r²SCAN relaxation between two leads, in our DFT code (87 atoms): 15 s on one H200.", "r²SCAN transmission in our DFT code (129 atoms): 214 s on one H200.", "PBEsol transmission in our DFT code (129 atoms): 166 s on one H200.", "LAK transmission in our DFT code (129 atoms): 291 s on one H200."]}